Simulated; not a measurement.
{"reaction": "WCl5(OSiMe3) → WCl5 + OSiMe3", "what": "Loss of OSiMe3 from pentachloro(trimethylsiloxo)tungsten as a radical, in the gas", "ligands": {"OSiMe3": "trimethylsiloxo"}, "about": "Each species is calculated as one uncharged molecule in vacuum, in its lowest form found, whatever its form in a real solid, liquid or vapour. Molecules are chosen to fill series, and some have never been made.", "series": ["Loss of X from WCl5X as a radical, in the gas"], "method": {"program": "The DFT code, in Gaussian basis sets, with all electrons and scalar relativity (X2C).", "structures": "Shapes, conformers and spins were searched with the learned potential OrbMol-v2. The lowest few of each spin were then relaxed in PBE0-D3(BJ), which also gave the harmonic vibrations. That used x2c-TZVPPall on C and H, and the energies' basis on other atoms.", "energies": "Single points on those structures, each with a search for lower electronic states, in x2c-TZVPPall (quadruple zeta from K on) with added diffuse functions, and with no counterpoise correction. Open shells are unrestricted, and so is a singlet where that lowers it. Each species has the spin that is lowest in ωB97M-V, which is the main method. ωB97M(2) is a double hybrid. Its second-order term can fail badly for a partly filled d shell, above all in the first row.", "CCSD(T)": "On restricted Hartree–Fock orbitals, in x2c-TZVPPall, plus MP2's change on going to x2c-QZVPPall with added diffuse functions. Hf to Hg instead have cc-pwCVTZ-PP and cc-pwCVQZ-PP, with core potentials. The valence is correlated, with any shells just under it, and the rest is frozen. It isn't extrapolated to a complete basis.", "thermal_terms": "An ideal gas at 1 bar, of rigid rotors with PBE0-D3(BJ)'s unscaled harmonic vibrations. The entropy of modes under about 100 cm⁻¹ is damped by Grimme's formula. Only one conformer counts, so entropies and free energies of floppy molecules are rough. All the methods share these terms, and the spin–orbit shift.", "charges_and_bond_orders": "Intrinsic charges and spin populations come from the DFT code's own form of intrinsic atomic orbitals, and bond orders are Wiberg–Mayer indices in similar orbitals.", "spin_orbit_coupling": "Its shift is that of self-consistent two-component PBE0, in a triple-zeta basis with spin–orbit core potentials on heavy atoms. A light degenerate radical has its first-order lowering instead, and a free F, Cl or Br atom has its hydride's shift plus that lowering (an atom's from the DFT code's built-in PBE atom)."}, "check_against_measurements": "This reaction counts as unchecked, as the check had too few cases like it. On 30 measured transition metals' bond enthalpies (nearly all to F, Cl or methyl, and none of them to Zr or Hf), ωB97M-V is off by a mean of 18 kJ/mol (4.8%), and passes the marks that were set beforehand.", "check_of_the_search": "Of 139 random reactions that were searched again, with 2.5 times the effort and other random starts, 0 of 263 species and 2 of 32 saddles came out over 4 kJ/mol lower. The largest fall in a barrier was 41 kJ/mol (13%). The reaction enthalpies moved by a mean of 0.1 kJ/mol (0.04%). That leaves out 1 whose repeat hadn't ended.", "doubts": ["WCl5 has a degenerate ground state, whose spin–orbit lowering (about 13 kJ/mol to first order) is treated only roughly, and may be missed in part or wholly. Every method shares that error.", "Some of these results are doubtful; see the notes after them."], "products_less_reactants": {"enthalpy_at_298_K_kJ_per_mol": {"ωB97M-V": 316.1, "PBE0-D3(BJ)": 330.0, "r²SCAN-D4": 346.7, "ωB97M(2)": 348.0, "CCSD(T)": 346.4}, "agreement": "The 5 values agree on its sign. They span 32 kJ/mol, or 10% of ωB97M-V's.", "its_parts_kJ_per_mol": {"ωB97M-V electronic energy": 334.3, "spin–orbit shift": -10.3, "PBE0-D3(BJ) zero-point energy": -8.7, "heating to 298 K": 0.7}, "PBE0-D3(BJ)_entropy_at_298_K_J_per_mol_K": 188, "ωB97M-V_Gibbs_energy_at_1_bar_kJ_per_mol": {"298 K": 260, "500 K": 220, "700 K": 180}, "D3(BJ)_dispersion's_part_of_PBE0's_value_kJ_per_mol": 26.2}, "the_broken_bond_in_PBE0-D3(BJ)": {"ligand": "OSiMe3", "distances_Å": {"W–O": 1.802}, "bond_order": 1.17, "relaxed_force_constant_N_per_m": 516, "ligand's_intrinsic_charge_e": -0.06, "ligand's_Bader_charge_e": -0.33, "electronic_energy_to_part_the_unrelaxed_fragments_kJ_per_mol": 464, "their_relaxation_afterwards_kJ_per_mol": {"the rest": -109, "the ligand": -6}}, "ceilings_on_the_rate": {"method": "A rough ceiling, as no path was searched: the equilibrium constant, times the rate at which the two products would rejoin if every collision of hard spheres 5 Å across did so, and at most kT/h. A barrier to rejoining, a change of spin or the need to line up makes the real rate lower, perhaps by powers of ten. It's the forward rate alone, in the high-pressure limit, so a small molecule at a reactor's pressure can be far slower, and a surface far faster. The rates aren't checked against measurements, and an error of 10 kJ/mol changes one 8-fold at 300 °C. The methods share their entropies, whose error can be tenfold too, and isn't in the spread.", "200 °C": {"log10_of_the_rate_per_s": {"ωB97M-V": -15.2, "PBE0-D3(BJ)": -16.7, "r²SCAN-D4": -18.6, "ωB97M(2)": -18.7, "CCSD(T)": -18.6}, "spread_across_methods_in_powers_of_ten": 3.5, "in_ωB97M-V": {"set_by": "the products' parting", "ΔH_kJ_per_mol": 314, "log10_of_the_prefactor_of_exp(−ΔH/RT)_per_s": 19.5}}, "300 °C": {"log10_of_the_rate_per_s": {"ωB97M-V": -9.1, "PBE0-D3(BJ)": -10.4, "r²SCAN-D4": -11.9, "ωB97M(2)": -12.0, "CCSD(T)": -11.9}, "spread_across_methods_in_powers_of_ten": 2.9, "in_ωB97M-V": {"set_by": "the products' parting", "ΔH_kJ_per_mol": 313, "log10_of_the_prefactor_of_exp(−ΔH/RT)_per_s": 19.4}}, "400 °C": {"log10_of_the_rate_per_s": {"ωB97M-V": -4.8, "PBE0-D3(BJ)": -5.9, "r²SCAN-D4": -7.2, "ωB97M(2)": -7.3, "CCSD(T)": -7.2}, "spread_across_methods_in_powers_of_ten": 2.5, "in_ωB97M-V": {"set_by": "the products' parting", "ΔH_kJ_per_mol": 312, "log10_of_the_prefactor_of_exp(−ΔH/RT)_per_s": 19.4}}}, "species": [{"species": "WCl5(OSiMe3)", "name": "pentachloro(trimethylsiloxo)tungsten", "formula": "C3H9Cl5OSiW", "spin": "singlet", "starts_relaxed": {"by the learned potential": 32, "by DFT, until clearly higher": 3}, "in_PBE0-D3(BJ)": {"bonds_to_the_centre": [{"ligand": "Cl", "count": 3, "distances_Å": {"W–Cl": 2.302}, "bond_order": 0.87, "relaxed_force_constant_N_per_m": 199, "ligand's_intrinsic_charge_e": -0.28}, {"ligand": "Cl", "count": 1, "distances_Å": {"W–Cl": 2.32}, "bond_order": 0.83, "relaxed_force_constant_N_per_m": 184, "ligand's_intrinsic_charge_e": -0.31}, {"ligand": "Cl", "count": 1, "distances_Å": {"W–Cl": 2.29}, "bond_order": 0.9, "relaxed_force_constant_N_per_m": 217, "ligand's_intrinsic_charge_e": -0.26}, {"ligand": "OSiMe3", "count": 1, "distances_Å": {"W–O": 1.802}, "bond_order": 1.17, "relaxed_force_constant_N_per_m": 516, "ligand's_intrinsic_charge_e": -0.06}], "angles_degrees": {"Cl–W–Cl": [87, 89, 90, 91, 178], "Cl–W–O": [89, 91, 93, 176]}, "centre's_charge_e": {"intrinsic": 1.5, "Bader": 2.76}, "dipole_moment_D": 5.33, "highest_filled_level_eV": -8.6, "orbital_gap_eV": 3.94, "zero_point_energy_kJ_per_mol": 321.1, "entropy_at_298_K_J_per_mol_K": 586, "strongest_harmonic_infrared_bands_[cm⁻¹,km/mol]": [[350, 141], [364, 178], [856, 457], [873, 168], [951, 682]], "atoms_Å": "W 0.000 0.000 0.000; Cl 0.865 0.375 -2.101; Cl -2.110 0.399 -0.838; Cl -0.934 -0.350 2.076; Cl -0.324 -2.236 -0.530; Cl 0.254 2.221 0.497; C 4.184 -0.071 1.810; Si 3.016 -1.314 1.083; C 3.631 -2.070 -0.494; C 2.404 -2.557 2.317; O 1.634 -0.426 0.631; H 3.742 0.420 2.679; H 5.106 -0.561 2.131; H 4.446 0.696 1.079; H 3.891 -1.299 -1.220; H 2.866 -2.711 -0.936; H 4.520 -2.677 -0.305; H 1.644 -3.200 1.870; H 3.227 -3.186 2.663; H 1.965 -2.061 3.184"}}, {"species": "WCl5", "name": "tungsten pentachloride", "formula": "Cl5W", "spin": "doublet", "⟨S²⟩_in_ωB97M-V": 0.755, "starts_relaxed": {"by the learned potential": 16, "by DFT, until clearly higher": 6}, "in_PBE0-D3(BJ)": {"bonds_to_the_centre": [{"ligand": "Cl", "count": 2, "distances_Å": {"W–Cl": 2.3}, "bond_order": 0.88, "relaxed_force_constant_N_per_m": 226, "ligand's_intrinsic_charge_e": -0.32}, {"ligand": "Cl", "count": 2, "distances_Å": {"W–Cl": 2.233}, "bond_order": 1.04, "relaxed_force_constant_N_per_m": 250, "ligand's_intrinsic_charge_e": -0.21}, {"ligand": "Cl", "count": 1, "distances_Å": {"W–Cl": 2.219}, "bond_order": 1.07, "relaxed_force_constant_N_per_m": 264, "ligand's_intrinsic_charge_e": -0.18}], "angles_degrees": {"Cl–W–Cl": [89, 91, 116, 122, 177]}, "centre's_charge_e": {"intrinsic": 1.24, "Bader": 2.3}, "centre's_intrinsic_spin_population": 0.86, "dipole_moment_D": 0.67, "highest_filled_level_eV": -6.97, "orbital_gap_eV": 2.32, "zero_point_energy_kJ_per_mol": 17.0, "entropy_at_298_K_J_per_mol_K": 407, "strongest_harmonic_infrared_bands_[cm⁻¹,km/mol]": [[120, 22], [369, 156], [397, 149], [417, 9], [426, 81]], "atoms_Å": "W 0.000 0.000 0.000; Cl 0.737 0.326 -2.154; Cl -2.106 0.159 -0.725; Cl -0.787 -0.233 2.148; Cl 1.057 -1.947 0.122; Cl 0.979 1.917 0.596"}}, {"species": "OSiMe3", "name": "trimethylsiloxyl radical", "formula": "C3H9OSi", "smiles": "C[Si](C)(C)[O]", "spin": "doublet", "⟨S²⟩_in_ωB97M-V": 0.754}], "notes_on_the_results": {"doubts": ["ωB97M-V's reaction energy is 30 kJ/mol below CCSD(T)'s 365 (both electronic), so the main value is unsure."]}, "run_times": ["search over shapes, conformers and spins, with the learned potential OrbMol-v2, 3 runs (6 to 20 atoms): 15 to 158 s each on 4 vCPUs (AMD EPYC).", "PBE0-D3(BJ) relaxations and vibrations, in the DFT code (20 atoms): 944 s on 16 vCPUs (AMD EPYC).", "single points in four functionals, with PBE0's charges and bond orders, in the DFT code (20 atoms): 201 s on 16 vCPUs (AMD EPYC).", "PBE0-D3(BJ) relaxations and vibrations, in the DFT code, 2 runs (6 to 14 atoms): 65 to 1,772 s each on 4 vCPUs (AMD EPYC).", "single points in four functionals, with PBE0's charges and bond orders, in the DFT code, 2 runs (6 to 14 atoms): 90 to 186 s each on 4 vCPUs (AMD EPYC).", "PBE0 single points without and with spin–orbit coupling, in the DFT code (20 atoms): 54 s on 8 vCPUs (AMD EPYC).", "CCSD(T) in a triple-zeta basis, and MP2 in a quadruple-zeta one, in the DFT code (20 atoms): 43 s on one H200.", "PBE0 single points without and with spin–orbit coupling, in the DFT code, 2 runs (6 to 14 atoms): 49 to 89 s each on 4 vCPUs (AMD EPYC).", "CCSD(T) in a triple-zeta basis, and MP2 in a quadruple-zeta one, in the DFT code, 2 runs (6 to 14 atoms): 172 to 639 s each on 16 vCPUs (AMD EPYC).", "PBE0-D3(BJ) single points of the two unrelaxed fragments, in the DFT code (6 atoms): 45 s on 8 vCPUs (AMD EPYC)."]}